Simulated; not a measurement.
{"formula": "CsAlH5As3O12", "space_group": "Cc", "property": "electric field gradients and quadrupole couplings", "method": {"name": "r²SCAN", "program": "dft", "known_error": "In our tests on 74 crystals, 83 quadrupole couplings of various elements lay typically 10% from the measured ones, and within 25% four times in five, though small ones can be far off."}, "notes": ["The gradients are for atoms at rest. Vzz is the tensor's principal value of largest size. A coupling is the size of eQVzz/h, for the isotope's tabulated quadrupole moment Q (Stone, IAEA, INDC(NDS)-0833, 2021). A site's number counts its element's sites in the structure's order.", "Our tests had no ²H. Where water or a CH₃, NH₃ or NH₄ group turns, a measured coupling is an average, and can be far smaller.", "The remaining notes are on the crystal's structure and ground state.", "The gap in r²SCAN is typically 20 to 30% too narrow, by our tests."], "caution": "Some of these results are doubtful; see the notes after them.", "structure": {"cell": {"a": 4.633, "b": 14.842, "c": 15.076, "beta": 93.42}, "sites": [["Cs", "4a", -0.006, 0.019, -0.007], ["Al", "4a", 0.0327, 0.1392, 0.2525], ["H", "4a", 0.1899, 0.3546, 0.2969], ["H", "4a", 0.2024, 0.337, 0.0961], ["H", "4a", 0.1877, 0.0962, 0.6685], ["H", "4a", 0.3137, 0.2162, 0.5022], ["H", "4a", 0.3775, 0.1961, 0.949], ["As", "4a", 0.0119, 0.2806, 0.6315], ["As", "4a", 0.0259, 0.4932, 0.2434], ["As", "4a", 0.0648, 0.2938, 0.8801], ["O", "4a", 0.1199, 0.2961, 0.5285], ["O", "4a", 0.1748, 0.4167, 0.3188], ["O", "4a", 0.2137, 0.1899, 0.902], ["O", "4a", 0.2479, 0.1457, 0.1499], ["O", "4a", 0.2777, 0.2284, 0.3111], ["O", "4a", 0.2809, 0.0471, 0.3004], ["O", "4a", 0.2854, 0.2691, 0.7082], ["O", "4a", 0.2875, 0.4508, 0.6957], ["O", "4a", 0.3157, 0.3692, 0.8559], ["O", "4a", 0.375, 0.3298, 0.1358], ["O", "4a", 0.3651, 0.0648, 0.6543], ["O", "4a", 0.4518, 0.168, 0.4811]], "relaxed_in": "r²SCAN", "starting_structure": "a measured one from the Crystallography Open Database"}, "values": {"sites": {"Cs": {"Vzz_1e21_V_per_m2": 11.5, "asymmetry": 0.6, "isotope": "133Cs", "quadrupole_coupling_size_MHz": 0.953, "highest_NQR_line_MHz": 0.197}, "Al": {"Vzz_1e21_V_per_m2": 0.75, "asymmetry": 0.83, "isotope": "27Al", "quadrupole_coupling_size_MHz": 2.65, "highest_NQR_line_MHz": 0.721}, "H1": {"Vzz_1e21_V_per_m2": 3.52, "asymmetry": 0.11, "isotope": "2H", "quadrupole_coupling_size_MHz": 0.243, "highest_NQR_line_MHz": 0.189}, "H2": {"Vzz_1e21_V_per_m2": 3.76, "asymmetry": 0.12, "isotope": "2H", "quadrupole_coupling_size_MHz": 0.26, "highest_NQR_line_MHz": 0.202}, "H3": {"Vzz_1e21_V_per_m2": 3.61, "asymmetry": 0.1, "isotope": "2H", "quadrupole_coupling_size_MHz": 0.25, "highest_NQR_line_MHz": 0.193}, "H4": {"Vzz_1e21_V_per_m2": 2.07, "asymmetry": 0.22, "isotope": "2H", "quadrupole_coupling_size_MHz": 0.143, "highest_NQR_line_MHz": 0.115}, "H5": {"Vzz_1e21_V_per_m2": 2.43, "asymmetry": 0.15, "isotope": "2H", "quadrupole_coupling_size_MHz": 0.168, "highest_NQR_line_MHz": 0.132}, "As1": {"Vzz_1e21_V_per_m2": 10.5, "asymmetry": 0.09, "Vzz_axis": "towards a neighbouring O", "isotope": "75As", "quadrupole_coupling_size_MHz": 78.7, "highest_NQR_line_MHz": 39.4}, "As2": {"Vzz_1e21_V_per_m2": 9.2, "asymmetry": 0.88, "Vzz_axis": "at 79° to its shortest bond (to O)", "isotope": "75As", "quadrupole_coupling_size_MHz": 69.2, "highest_NQR_line_MHz": 38.8}, "As3": {"Vzz_1e21_V_per_m2": 7.53, "asymmetry": 0.86, "Vzz_axis": "at 78° to its shortest bond (to O)", "isotope": "75As", "quadrupole_coupling_size_MHz": 56.6, "highest_NQR_line_MHz": 31.6}, "O1": {"Vzz_1e21_V_per_m2": 12.9, "asymmetry": 0.14, "isotope": "17O", "quadrupole_coupling_size_MHz": 7.99, "highest_NQR_line_MHz": 2.39}, "O2": {"Vzz_1e21_V_per_m2": -14.1, "asymmetry": 0.98, "isotope": "17O", "quadrupole_coupling_size_MHz": 8.74, "highest_NQR_line_MHz": 2.32}, "O3": {"Vzz_1e21_V_per_m2": 12.6, "asymmetry": 0.99, "isotope": "17O", "quadrupole_coupling_size_MHz": 7.82, "highest_NQR_line_MHz": 2.07}, "O4": {"Vzz_1e21_V_per_m2": 14.1, "asymmetry": 0.16, "isotope": "17O", "quadrupole_coupling_size_MHz": 8.7, "highest_NQR_line_MHz": 2.6}, "O5": {"Vzz_1e21_V_per_m2": 14.5, "asymmetry": 0.3, "isotope": "17O", "quadrupole_coupling_size_MHz": 9.0, "highest_NQR_line_MHz": 2.65}, "O6": {"Vzz_1e21_V_per_m2": 14.6, "asymmetry": 0.18, "isotope": "17O", "quadrupole_coupling_size_MHz": 9.05, "highest_NQR_line_MHz": 2.7}, "O7": {"Vzz_1e21_V_per_m2": 14.3, "asymmetry": 0.22, "isotope": "17O", "quadrupole_coupling_size_MHz": 8.83, "highest_NQR_line_MHz": 2.62}, "O8": {"Vzz_1e21_V_per_m2": 14.7, "asymmetry": 0.24, "isotope": "17O", "quadrupole_coupling_size_MHz": 9.1, "highest_NQR_line_MHz": 2.7}, "O9": {"Vzz_1e21_V_per_m2": 14.5, "asymmetry": 0.21, "isotope": "17O", "quadrupole_coupling_size_MHz": 8.98, "highest_NQR_line_MHz": 2.67}, "O10": {"Vzz_1e21_V_per_m2": -13.7, "asymmetry": 0.79, "isotope": "17O", "quadrupole_coupling_size_MHz": 8.5, "highest_NQR_line_MHz": 2.33}, "O11": {"Vzz_1e21_V_per_m2": -13.6, "asymmetry": 0.92, "isotope": "17O", "quadrupole_coupling_size_MHz": 8.43, "highest_NQR_line_MHz": 2.26}, "O12": {"Vzz_1e21_V_per_m2": -11.8, "asymmetry": 0.95, "isotope": "17O", "quadrupole_coupling_size_MHz": 7.29, "highest_NQR_line_MHz": 1.95}}}, "ground_state": {"method": "r²SCAN", "program": "dft", "energy_above_hull_meV_per_atom": 0, "magnetic_order": "none"}, "notes_on_the_results": {"notes": ["By Löwdin's projections, As1's p orbital along the axis of Vzz holds 0.65 electrons, and the two across it 0.66 each on average; As2's p orbital along the axis of Vzz holds 0.63 electrons, and the two across it 0.66 each on average; As3's p orbital along the axis of Vzz holds 0.63 electrons, and the two across it 0.66 each on average. These counts move charge from anions to cations, so they compare only between sites with like neighbours, and to about 0.03 electron. In our tests an imbalance of under 0.2 electron followed the gradient poorly.", "Where the asymmetry is near 1, Vzz's sign and axis say little."]}, "run_times": {"this_property": ["r²SCAN single point with electric field gradients (44 atoms, 80 k-points): 25 s on 16 vCPUs (AMD EPYC).", "r²SCAN single point (44 atoms, 80 k-points): 41 s on 16 vCPUs (AMD EPYC).", "Together these used 18 vCPU-minutes."]}}